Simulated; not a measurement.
{"formula": "Nb2C", "space_group": "Pnma", "property": "relaxed structure and ground state", "method": {"name": "rVV10", "program": "VASP 6.6.1", "in_general": "The crystal is relaxed with density functional theory in VASP, a plane-wave PAW code, using rVV10, a nonlocal van der Waals functional, with spin. DFT starts from a learned potential's guess (PET-MAD or PET-OMat) where that lies near the starting structure, and from the starting structure too where the guess goes far. A few collinear magnetic orders are tried wherever a moment survives, and the relaxation keeps the starting symmetry unless such an order lowers it. All this is at 0 K, for perfectly ordered crystals, without zero-point energy, spin–orbit coupling or a Hubbard U. VASP gives the energies, forces and stresses, and our own optimiser moves the atoms and the cell, with the stress corrected for the finite cutoff.", "caveats": ["This is the form with its C ordered in Pnma. Other orderings have been reported."]}, "values": {"volume_Å3_per_atom": 14.39, "density_g_per_cm3": 7.61, "formation_energy_eV_per_atom": -0.455, "band_gap_eV": 0.0, "magnetic_order": "none"}, "structure": {"cell": {"a": 11.044, "b": 3.117, "c": 5.015}, "sites": [["Nb", "4c", 0.0454, 0.25, 0.2471], ["Nb", "4c", 0.2037, 0.25, 0.7359], ["C", "4c", 0.3755, 0.25, 0.4913]], "relaxed_in": "rVV10", "starting_structure": "a calculated one from the Materials Project", "before_relaxation": {"space_group": "Pnma", "cell": {"a": 11.036, "b": 3.106, "c": 4.992}, "sites": [["Nb", "4c", 0.0463, 0.25, 0.2464], ["Nb", "4c", 0.203, 0.25, 0.7335], ["C", "4c", 0.3755, 0.25, 0.4896]]}}, "notes_on_the_results": {"notes": ["Relaxed Nb₂C: space group Pnma, 12 atoms in the primitive cell, 14.39 Å³ per atom, 7.61 g/cm³", "Neighbours: Nb1 has 3 C (2 at 2.20 and 1 at 2.22 Å) and 12 Nb at 3.01 to 3.18 Å. Nb2 has 3 C (2 at 2.20 and 1 at 2.26 Å) and 12 Nb at 3.01 to 3.18 Å. C has 6 Nb (4 at 2.20, 1 at 2.22 and 1 at 2.26 Å) [CNb₆ octahedron].", "Formation energy: −0.455 eV per atom, from bcc Nb (space group Im-3m) and graphite (space group P6_3/mmc).", "Magnetism: no moments. No lower state came from starting with parallel spins.", "Band gap (rVV10): none, as the valence and conduction bands overlap, by at least 0.62 eV. The density of states at the Fermi level, averaged over about 0.1 eV, is 0.25 per eV per atom."]}, "run_times": {"this_calculation": ["VASP, rVV10 single point, 4 runs (12 atoms): from 2.5 min (264 k-points) to 4.0 min (140 k-points, light settings) on 16 vCPUs, summing to 12 min.", "The learned potential PET-OMat, finite-difference Hessian to precondition DFT's relaxation, 2 runs (12 atoms): 8 s each on 4 vCPUs (Intel Xeon).", "VASP, rVV10 relaxation, 2 runs (12 atoms): 9.4 min (112 k-points, 5 steps) and 9.7 min (264 k-points, 3 steps) on 16 vCPUs.", "VASP, rVV10 single point with band energies (12 atoms, 264 k-points, bands at 648 k-points): 12 min on 16 vCPUs (Intel Xeon).", "Together these used 11 vCPU-hours."]}}